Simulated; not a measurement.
{"formula": "CaSi2O5", "space_group": "C2/c", "property": "relaxed structure and ground state", "method": {"name": "optB86b-vdW", "program": "VASP 6.6.1", "in_general": "The crystal is relaxed with density functional theory in VASP, a plane-wave PAW code, using optB86b-vdW, a nonlocal van der Waals functional, with spin. DFT starts from a learned potential's guess (PET-MAD or PET-OMat) where that lies near the starting structure, and from the starting structure too where the guess goes far. A few collinear magnetic orders are tried wherever a moment survives, and the relaxation keeps the starting symmetry unless such an order lowers it. All this is at 0 K, for perfectly ordered crystals, without zero-point energy, spin–orbit coupling or a Hubbard U. VASP gives the energies, forces and stresses, and our own optimiser moves the atoms and the cell, with the stress corrected for the finite cutoff."}, "structure": {"cell": {"a": 6.363, "b": 8.434, "c": 6.581, "beta": 113.17}, "sites": [["Ca", "4e", 0, 0.3293, 0.25], ["Si", "4a", 0, 0, 0], ["Si", "4e", 0, 0.6858, 0.25], ["O", "4e", 0, 0.061, 0.25], ["O", "8f", 0.0981, 0.2004, 0.604], ["O", "8f", 0.1966, 0.4336, 0.9162]], "relaxed_in": "optB86b-vdW", "starting_structure": "a guess that was made from an entry of the Crystallography Open Database, and that a learned potential may have relaxed", "before_relaxation": {"space_group": "C2/c", "cell": {"a": 6.407, "b": 8.484, "c": 6.623, "beta": 113.15}, "sites": [["Ca", "4e", 0, 0.3291, 0.25], ["Si", "4a", 0, 0, 0], ["Si", "4e", 0, 0.686, 0.25], ["O", "4e", 0, 0.0596, 0.25], ["O", "8f", 0.0958, 0.2003, 0.6029], ["O", "8f", 0.1967, 0.4331, 0.9132]]}}, "values": {"volume_Å3_per_atom": 10.15, "density_g_per_cm3": 3.61, "formation_energy_eV_per_atom": -3.04, "band_gap_eV": 5.03, "least_direct_gap_eV": 5.22, "magnetic_order": "none"}, "notes_on_the_results": {"notes": ["Relaxed CaSi₂O₅: space group C2/c, 16 atoms in the primitive cell, 10.15 Å³ per atom, 3.61 g/cm³", "Neighbours: Ca has 9 O (7 at 2.26 to 2.42 and 2 at 3.05 Å) and 1 Si at 3.01 Å [2 more O at 3.39 Å]. Si1 has 6 O (2 at 1.72, 2 at 1.84 and 2 at 1.87 Å) [SiO₆ octahedron]. Si2 has 4 O (2 at 1.64 and 2 at 1.65 Å) [SiO₄ tetrahedron, angles 104 to 112°]. O1 has 2 Si at 1.72 Å (145° apart) and 1 Ca at 2.26 Å. O2 has 2 Si at 1.65 and 1.84 Å (127° apart) and 2 Ca at 2.36 and 2.42 Å. O3 has 2 Si at 1.64 and 1.87 Å (144° apart) and 2 Ca at 2.38 and 3.05 Å. The shortest Si–Si distance is 3.12 Å and Ca–Ca 3.81 Å.", "Formation energy: −3.040 eV per atom, from fcc Ca (space group Fm-3m), Si (space group Fd-3m) and O₂ molecules.", "Magnetism: no moments survive from a start with parallel spins.", "Band gap (optB86b-vdW): 5.03 eV, indirect, from a point near k = (0.43, 0, −0.19) to Γ. The least direct gap is 5.22 eV, at Γ. Here k is in the reciprocal axes of the conventional cell."]}, "run_times": {"this_calculation": ["The learned potential PET-MAD, first guess at the structure, which DFT may not use (16 atoms): 13 s on 4 vCPUs (AMD EPYC).", "VASP, optB86b-vdW single point, 2 runs (16 atoms): 39 s (30 k-points, spin-polarised, light settings) and 97 s (144 k-points) on 32 vCPUs (AMD EPYC).", "The learned potential PET-OMat, finite-difference Hessian to precondition DFT's relaxation (16 atoms): 13 s on 4 vCPUs (AMD EPYC).", "VASP, optB86b-vdW relaxation (16 atoms, 30 k-points, 3 steps): 82 s on 32 vCPUs (AMD EPYC).", "VASP, optB86b-vdW single point with band energies (16 atoms, 63 k-points, bands at 130 k-points): 65 s on 32 vCPUs (AMD EPYC).", "Together these used 2.5 vCPU-hours."]}}